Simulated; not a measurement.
{"formula": "C16H14FeN6S4", "space_group": "P-1", "property": "magnetic ground state among collinear orders", "method": {"name": "r²SCAN+rVV10", "program": "dft", "known_error": "On insulators without a U in our tests, it told rightly whether a magnet has a net moment or is an antiferromagnet in 124 of 135, missed measured ordered moments by 0.4 μB on average, and gave an order to 9 of 22 that really have none. Its competing phases and elements may have used any of our builds. Put on one zero, their energies agreed within 0.13 meV per atom in nine of ten, but about one magnetic run in fifty ended in another state."}, "notes": ["The moments are spins alone, and a site's is that within a sphere whose radius is about 0.4 of its atom's shortest bond.", "Without a U, the gap in r²SCAN+rVV10 of a compound with moments on an open d shell can be several times too narrow."], "caution": "Some of these results are doubtful; see the notes after them.", "structure": {"cell": {"a": 5.664, "b": 9.022, "c": 10.509, "alpha": 105.32, "beta": 102.64, "gamma": 102.81}, "sites": [["Fe", "1a", 0, 0, 0], ["C", "2i", 0.0233, 0.4214, 0.7926], ["C", "2i", 0.039, 0.9062, 0.7002], ["C", "2i", 0.1047, 0.4932, 0.2724], ["C", "2i", 0.3438, 0.801, 0.2887], ["C", "2i", 0.3608, 0.5633, 0.3479], ["C", "2i", 0.4153, 0.81, 0.9802], ["C", "2i", 0.4797, 0.7197, 0.3545], ["C", "2i", 0.498, 0.5243, 0.5761], ["N", "2i", 0.0426, 0.0403, 0.2093], ["N", "2i", 0.0988, 0.7288, 0.2178], ["N", "2i", 0.2527, 0.8648, 0.0012], ["H", "2i", 0.0036, 0.7935, 0.1709], ["H", "2i", 0.0052, 0.3722, 0.2639], ["H", "2i", 0.2211, 0.468, 0.8531], ["H", "2i", 0.3009, 0.4938, 0.5776], ["H", "2i", 0.3222, 0.2208, 0.5875], ["H", "2i", 0.4217, 0.9227, 0.2907], ["H", "2i", 0.4176, 0.3459, 0.3741], ["S", "2i", 0.1503, 0.8308, 0.5779], ["S", "2i", 0.359, 0.2668, 0.0504]], "relaxed_in": "r²SCAN+rVV10", "starting_structure": "a measured one from the Crystallography Open Database"}, "values": {"magnetic_order": "ferromagnetic", "kind_of_order_is_decided_in_this_method": false, "net_moment_μB_per_formula_unit": 4.0, "magnetisation_T": 0.097, "site_moments_μB": {"Fe": 3.36}, "list_of_orders": [{"order": "spins opposed in none of the Fe–Fe pairs at 5.66 Å, all at 9.02 Å and all at 10.51 Å", "energy_meV_per_magnetic_atom": -0.1}, {"order": "spins opposed in none of the Fe–Fe pairs at 5.66 Å, all at 9.02 Å and none at 10.51 Å", "energy_meV_per_magnetic_atom": -0.1}, {"order": "spins opposed in none of the Fe–Fe pairs at 5.66 Å, none at 9.02 Å and all at 10.51 Å", "energy_meV_per_magnetic_atom": 0.0}, {"order": "parallel spins", "energy_meV_per_magnetic_atom": 0}, {"order": "spins opposed in all of the Fe–Fe pairs at 5.66 Å, none at 9.02 Å and all at 10.51 Å", "energy_meV_per_magnetic_atom": 10.4}]}, "ground_state": {"method": "r²SCAN+rVV10", "program": "dft", "energy_above_hull_meV_per_atom": 221}, "notes_on_the_results": {"notes": ["By their coarse meshes of k-points, the list's energies can be several meV off.", "The magnetic order is undecided, since the lowest states are too close to rank with confidence. One of them has opposed spins and no net moment, and the values are for another.", "No state is clearly lower than this one, of those found from nine collinear starts. The list's distances and energies, per Fe, are from rougher runs with fewer k-points, on the structure relaxed from parallel spins. With the full k-points, and relaxed only where that promised a gain, the best other state lies 0.1 meV per Fe lower. That is so slight that parallel spins are shown by convention. The list leaves out further states, from +10.4 up.", "Other spin states of Fe were relaxed from the one that is given, of a net 4 μB per Fe, with any net moment held. They kept its symmetry, so another distortion could lower them. The state without spin polarisation lies 321 meV per Fe higher. The state of 2 μB lies 411 meV per Fe higher."]}}